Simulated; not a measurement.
{"formula": "YAsO4", "space_group": "I4_1/amd", "property": "an insulator's quasiparticle gap, as photoemission measures it", "method": {"name": "G₀W₀, starting from the crystal as relaxed in r²SCAN", "program": "dft", "settings": {"start": "PBE"}, "as_run": ["G₀W₀ from PBE, by the DFT code, on the structure that r²SCAN relaxed in the DFT code, with the screening's full dependence on frequency and without spin–orbit coupling or phonons."], "by_quantity": ["band gap, least direct gap: G₀W₀ from PBE"], "in_general": "One step of many-body perturbation theory corrects a starting functional's band edges for screened exchange and correlation. Excitons, phonons and spin–orbit coupling, which usually lower absorption edges, are left out. Started from r²SCAN it averaged 0.1 eV above 24 simple solids' measured gaps, and started from HSE06 0.3, scattering by 0.2. From r²SCAN, shallow filled d levels left gaps too narrow, by 1.4 eV in CuCl and 0.5 in ZnO, probably partly because our basis is incomplete. The DFT code calculates the quasiparticle levels. Our own scripts extrapolate them in plane waves and k-points, interpolate the corrections onto the crystal's denser bands, and for heavy atoms may estimate spin–orbit coupling from its effect in r²SCAN.", "caveats": ["One step of GW depends on its start. From PBE it usually leaves gaps too narrow, most with shallow filled d levels, or where it more than doubles PBE's gap."]}, "notes": ["G₀W₀ from PBE, by the DFT code, on the structure that r²SCAN relaxed in the DFT code, with the screening's full dependence on frequency and without spin–orbit coupling or phonons."], "caution": "Some of these results are doubtful; see the notes after them.", "structure": {"origin_choice": 2, "cell": {"a": 7.067, "c": 6.297}, "sites": [["Y", "4a", 0, 0.75, 0.125], ["As", "4b", 0, 0.25, 0.375], ["O", "16h", 0, 0.0686, 0.2008]], "relaxed_in": "r²SCAN", "starting_structure": "a calculated one from the Materials Project"}, "values": {"band_gap_by_G₀W₀_from_PBE_in_eV": 6.81, "least_direct_gap_by_G₀W₀_from_PBE_in_eV": 6.81, "excess_of_the_least_direct_gap_over_the_band_gap_by_G₀W₀_from_PBE_in_eV": 0}, "notes_on_the_results": {"notes": ["Band gap by G₀W₀: 6.81 eV, direct, at Γ. Other k-points, in another valley or along a flat band, lie so near an edge in energy that whether the gap is direct is too close to tell. Taken at face value, the valence band is about as high at a point near k = (0, 0, 0.25) as at Γ. Here k is in the reciprocal axes of the conventional cell.", "In PBE, G₀W₀'s two edge states lie 4.21 eV apart. With bare exact exchange in place of PBE's exchange and correlation they would lie 15.2 eV apart, so screening takes back 8.4 eV. The quasiparticles' weights Z are 0.77 at the top and 0.83 at the bottom.", "Convergence: 64 k-points, with the screening and the empty bands cut off at 100 eV, give an unconverged 6.59 eV. Extrapolating the mesh, from 32 and 64 points, changes that by −0.01 eV. Extrapolating the basis, by runs with harder PAW files and cutoffs of up to 260 eV on a coarser mesh, and by a remainder that is fitted to higher cutoffs in small cells, changes it by +0.22 eV. The numerical error is about ±0.06 eV, mostly from the basis.", "Spin–orbit coupling changes r²SCAN's gap by under 0.02 eV."], "on_the_method": {"caveats": ["The numerical error is about ±0.06 eV, mostly from the basis."], "uncertainty_of_the_calculation": {"band gap": "0.06 eV"}}}, "run_times": {"this_calculation": ["G₀W₀@PBE quasiparticle energies with their ground state, 5 runs (12 atoms): from 14 s (4 k-points, 407 bands, 100 eV screening cutoff) to 12 min (4 k-points, 1,547 bands, 260 eV screening cutoff) on 4 vCPUs (AMD EPYC), summing to 18 min.", "G₀W₀@PBE quasiparticle energies with their ground state (12 atoms, 4×4×4 k-mesh, 407 bands, 100 eV screening cutoff): 4.1 min on 16 vCPUs (Intel Xeon).", "r²SCAN single point with band energies, 2 runs (12 atoms, 4×4×4 k-mesh): 6 s (bands at 10 k-points) and 6 s (bands at 1 k-point) on 4 vCPUs (AMD EPYC).", "r²SCAN+SOC single point with band energies (12 atoms, 4×4×4 k-mesh, with a search for the band edges over many further k-points): 8 s on 16 vCPUs (AMD EPYC).", "Together these used 2.3 vCPU-hours."]}}